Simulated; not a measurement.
{"material": "amorphous SiO₂/largely crystalline HfO₂ with an oxide layer of 50% Ta and 50% Y", "family": "dipole layers between amorphous silica and largely crystalline hafnia", "design": {"dopant": "Y", "codopant": "Ta", "share": 50}, "added_cations_1e14_per_cm2": {"Ta": 3.63, "Y": 3.63}, "method": "Learned potentials made this structure. NEP89 quenched the two films, and PET-MAD relaxed them, and then, with every mass set to 25 u, melted the middle of the stack at 5000 K, held it at 3200 K for 4.5 ps, cooled it to 1400 K in 9 ps and then to 100 K, and relaxed it. r²SCAN at 500 eV (PAW, Γ point, dipole correction) then relaxed it for up to 12 steps, towards 0.12 eV/Å. Atoms tagged 0 stayed where the potentials put them, and those tagged 2 moved as one body. The undoped stacks' and crystalline oxides' values were calculated beforehand in the DFT code, with the same PAW files. A threshold shift is the vacuum step of a blank, which is the same stack with a layer of HfO₂, less this stack's.", "check_against_measurements": "This method missed its check: for six elements, differences between mean shifts were 0.32 V off, where 0.25 was allowed and predicting no change gives 0.44. That supports a large change's direction, and not its size. The other quantities are unchecked. Measured with Y alone, in other stacks: −0.14 V for 0.1 nm of its oxide, and −0.22 V for 0.7 nm (Zheng et al., IEEE Transactions on Electron Devices, 2022).", "limits": "There is no silicon channel, gate metal or fixed charge, and the layer was put at the interface by hand. The potentials have no explicit long-range electrostatics. PET-MAD's energies favour large dipoles more than r²SCAN's do, so it probably exaggerates differences between layers. The slab's free faces can set its gap. The melt's height is fixed by an assumed volume for each oxide, which the added thickness mostly repeats.", "note": "This is one small glass. Its step scatters from glass to glass by 0.6 to 1.2 V, depending on the layer, so only the mean of many is a prediction. A state's shares are as the DFT code divides it among the atoms, and another division would give other shares.", "zero_of_the_shifts": "The blank only adds HfO₂ to HfO₂, which should shift nothing, yet its vacuum step lies 0.26 ± 0.05 V from that of the stack with no layer, for an unknown cause. So the zero of these shifts is unsure by about that much, and those from the blank were mostly more negative than the measured ones. This layer's mean shift is negative from the blank and positive from the stack with no layer, so the calculation doesn't show which way it moves a threshold.", "threshold_shift_of_all_cells_V": {"mean": -0.255, "standard_error": 0.076, "cells": 125, "mean_from_the_stack_with_no_layer": 0.014}, "r2SCAN": {"vacuum_step_hafnia_less_silica_eV": -2.377, "slab_gap_eV": 3.575, "highest_filled_state_shares": {"O": 0.95, "Si": 0.03, "Hf": 0.0, "Ta": 0.0, "Y": 0.02}, "lowest_empty_state_shares": {"O": 0.39, "Si": 0.0, "Hf": 0.56, "Ta": 0.05, "Y": 0.0}, "threshold_shift_V": 1.1, "largest_force_left_eV_per_angstrom": 0.369, "dopants": {"Ta": {"effective_coordination_number": 4.49, "oxygen_bond_angstrom": 1.908, "share_of_its_oxygens_on_Si": 0.12, "share_of_its_oxygens_on_Hf": 0.65}, "Y": {"effective_coordination_number": 4.61, "oxygen_bond_angstrom": 2.247, "share_of_its_oxygens_on_Si": 0.39, "share_of_its_oxygens_on_Hf": 0.44}}, "Si_O_Si_bridges": 43, "oxygens_on_one_Si": 10, "O_O_bonds": 0}, "structure_from_the_learned_potentials": {"cell_angstrom": [10.5, 10.5, 30.0], "elements": "O O O O O O Si O Si Si Si O O O O O Si Si Si O O O O O O Si Si Si O O O Si O O O O Si O O O O Si O O O O Si Si O O Si Si O O Si O O O O O Si Si Si Si O O O Si O O O Si O O Hf O O Hf Hf Hf O O O Hf O O O O Hf O O O Hf O O Hf O O O O Hf O Hf O O Hf O O O O O O Hf Hf Hf O Hf Hf O O O Hf Hf O Hf O O O Hf O Hf O O O O O O O O Hf Hf O O Hf O O O O O O O Ta Ta Y Y O Ta O O O Y O O O O Ta O Y", "tags": "010001100100101110101101100111011110100001101111011100001100000110101010222211121121122122122121222111221222211122111111122211121211212121222211111111111111111111111111", "positions_angstrom": [[2.609, 7.785, 8.473], [7.468, 4.777, 11.173], [5.663, 5.964, 8.69], [4.306, 8.141, 6.525], [8.296, 1.01, 6.362], [6.747, 7.14, 12.501], [10.039, 3.19, 14.278], [8.242, 5.737, 7.685], [5.286, 4.387, 8.624], [10.273, 5.27, 12.05], [10.488, 8.053, 6.639], [6.395, 3.799, 7.615], [0.124, 1.807, 13.61], [2.153, 3.563, 5.905], [5.497, 3.714, 10.102], [1.136, 9.884, 9.691], [2.981, 4.104, 11.723], [8.825, 5.439, 6.199], [1.28, 8.294, 9.288], [3.838, 4.085, 7.962], [4.339, 0.937, 10.131], [3.779, 5.335, 12.316], [0.274, 1.742, 6.195], [3.954, 2.786, 11.855], [7.873, 10.365, 12.876], [6.728, 1.001, 6.692], [0.624, 3.317, 6.439], [3.751, 1.224, 11.578], [7.671, 7.061, 9.956], [9.358, 0.431, 10.876], [6.477, 1.127, 8.32], [5.653, 0.28, 9.433], [1.049, 6.061, 12.651], [6.75, 10.283, 10.502], [1.749, 3.513, 12.658], [6.797, 8.0, 7.709], [0.888, 3.65, 9.643], [1.538, 8.068, 6.121], [9.853, 0.628, 8.39], [2.889, 5.972, 6.45], [6.051, 10.086, 6.268], [1.468, 7.641, 12.295], [0.754, 2.07, 10.018], [4.785, 4.361, 5.545], [2.193, 0.92, 12.019], [2.346, 4.168, 10.204], [1.671, 1.967, 13.176], [0.059, 0.614, 9.814], [9.567, 6.902, 5.901], [10.372, 4.558, 10.571], [7.824, 0.595, 11.46], [7.624, 6.343, 11.402], [9.976, 4.324, 5.869], [4.895, 9.647, 8.59], [7.15, 6.618, 8.502], [6.222, 2.207, 5.708], [0.355, 8.645, 12.86], [1.326, 7.511, 10.664], [7.487, 4.775, 5.436], [0.604, 3.731, 7.994], [3.409, 4.463, 6.428], [5.507, 8.925, 7.271], [6.265, 3.812, 5.994], [6.458, 3.541, 11.481], [4.595, 0.413, 12.713], [0.049, 7.833, 8.291], [9.631, 4.268, 13.157], [2.859, 7.511, 6.89], [9.163, 6.516, 11.965], [9.984, 9.557, 6.29], [7.291, 2.139, 11.37], [9.77, 0.587, 6.783], [8.843, 3.551, 22.55], [1.85, 8.802, 22.557], [7.094, 10.216, 23.035], [3.594, 1.156, 24.564], [0.092, 4.29, 20.78], [3.438, 0.506, 19.07], [1.908, 3.541, 20.274], [5.345, 2.303, 24.138], [2.005, 4.147, 18.344], [5.442, 10.264, 19.142], [3.599, 8.847, 24.515], [0.174, 0.695, 18.744], [0.084, 9.891, 20.915], [1.847, 6.08, 22.747], [7.096, 6.406, 24.559], [0.122, 7.344, 20.357], [7.095, 4.966, 23.034], [1.846, 3.552, 22.553], [8.401, 4.294, 18.583], [5.348, 3.549, 22.551], [3.595, 10.215, 23.039], [7.21, 9.914, 20.969], [8.845, 8.8, 22.553], [7.072, 6.012, 19.051], [0.097, 6.406, 24.562], [5.344, 0.828, 22.75], [7.096, 1.157, 24.56], [1.747, 9.583, 18.9], [5.345, 8.426, 16.633], [2.158, 7.371, 17.045], [8.844, 2.303, 24.135], [3.597, 3.598, 24.509], [3.579, 7.517, 20.241], [1.848, 7.551, 24.139], [1.846, 0.83, 22.749], [0.095, 1.158, 24.562], [3.597, 6.404, 24.56], [6.846, 2.318, 20.348], [5.619, 7.439, 18.438], [3.528, 4.599, 20.933], [0.096, 10.217, 23.038], [3.596, 4.966, 23.033], [9.024, 8.512, 20.508], [7.147, 7.442, 20.477], [5.278, 3.635, 20.4], [1.815, 2.929, 16.668], [5.406, 4.858, 18.823], [8.58, 7.131, 18.143], [9.058, 7.898, 15.324], [5.346, 7.552, 24.135], [1.846, 2.303, 24.137], [0.095, 8.848, 24.513], [5.302, 8.568, 20.353], [3.537, 10.014, 20.869], [4.049, 2.327, 19.568], [8.845, 0.827, 22.747], [1.795, 8.4, 20.552], [5.344, 8.8, 22.55], [7.292, 0.647, 19.376], [7.146, 4.821, 20.844], [5.346, 6.078, 22.745], [2.114, 1.021, 17.412], [7.093, 8.849, 24.51], [8.884, 9.772, 18.856], [7.096, 3.6, 24.511], [6.023, 3.729, 13.032], [0.093, 3.599, 24.508], [0.095, 4.967, 23.035], [8.846, 7.552, 24.138], [8.846, 6.079, 22.747], [1.584, 1.609, 19.898], [8.761, 3.457, 20.434], [5.031, 8.998, 14.682], [0.041, 9.659, 16.975], [9.205, 1.627, 19.846], [8.754, 2.767, 15.16], [7.157, 9.258, 16.743], [3.531, 3.93, 16.199], [3.835, 9.558, 17.375], [8.305, 3.035, 16.986], [1.957, 9.164, 16.848], [8.819, 8.498, 13.229], [4.659, 6.957, 13.421], [4.84, 6.65, 15.856], [3.998, 0.089, 14.465], [2.957, 7.998, 12.79], [10.283, 2.303, 17.515], [0.641, 3.754, 15.331], [3.688, 5.642, 17.54], [6.785, 3.937, 16.428], [2.666, 1.751, 14.469], [2.388, 9.65, 15.109], [7.509, 1.49, 17.526], [8.86, 8.576, 16.987], [5.033, 1.157, 15.505], [5.298, 3.275, 14.983]]}, "structure_after_r2SCAN": {"cell_angstrom": [10.5, 10.5, 30.0], "elements": "O O O O O O Si O Si Si Si O O O O O Si Si Si O O O O O O Si Si Si O O O Si O O O O Si O O O O Si O O O O Si Si O O Si Si O O Si O O O O O Si Si Si Si O O O Si O O O Si O O Hf O O Hf Hf Hf O O O Hf O O O O Hf O O O Hf O O Hf O O O O Hf O Hf O O Hf O O O O O O Hf Hf Hf O Hf Hf O O O Hf Hf O Hf O O O Hf O Hf O O O O O O O O Hf Hf O O Hf O O O O O O O Ta Ta Y Y O Ta O O O Y O O O O Ta O Y", "tags": "010001100100101110101101100111011110100001101111011100001100000110101010222211121121122122122121222111221222211122111111122211121211212121222211111111111111111111111111", "positions_angstrom": [[2.609, 7.785, 8.473], [7.538, 4.708, 11.052], [5.663, 5.964, 8.69], [4.306, 8.141, 6.525], [8.296, 1.01, 6.362], [6.809, 7.058, 12.397], [9.937, 2.958, 14.081], [8.242, 5.737, 7.685], [5.286, 4.387, 8.624], [10.337, 5.214, 12.03], [10.488, 8.053, 6.639], [6.395, 3.799, 7.615], [0.009, 1.641, 13.301], [2.153, 3.563, 5.905], [5.459, 3.71, 10.114], [1.1, 9.843, 9.716], [3.022, 3.879, 11.69], [8.825, 5.439, 6.199], [1.273, 8.264, 9.29], [3.838, 4.085, 7.962], [4.33, 1.007, 10.034], [3.753, 5.192, 12.122], [0.274, 1.742, 6.195], [4.046, 2.606, 11.991], [7.785, 10.347, 12.894], [6.728, 1.001, 6.692], [0.624, 3.317, 6.439], [3.764, 1.096, 11.508], [7.735, 7.057, 9.927], [9.28, 0.289, 10.877], [6.477, 1.127, 8.32], [5.64, 0.29, 9.406], [1.105, 5.974, 12.67], [6.687, 10.281, 10.511], [1.798, 3.336, 12.665], [6.797, 8.0, 7.709], [0.893, 3.552, 9.624], [1.538, 8.068, 6.121], [9.853, 0.628, 8.39], [2.889, 5.972, 6.45], [6.051, 10.086, 6.268], [1.526, 7.545, 12.275], [0.606, 2.02, 10.073], [4.785, 4.361, 5.545], [2.192, 0.814, 11.857], [2.407, 3.849, 10.175], [1.602, 1.761, 13.049], [-0.005, 0.543, 9.829], [9.567, 6.902, 5.901], [10.476, 4.55, 10.548], [7.76, 0.567, 11.475], [7.705, 6.264, 11.327], [9.976, 4.324, 5.869], [4.895, 9.647, 8.59], [7.15, 6.618, 8.502], [6.222, 2.207, 5.708], [0.439, 8.538, 12.932], [1.278, 7.448, 10.654], [7.487, 4.775, 5.436], [0.604, 3.731, 7.994], [3.409, 4.463, 6.428], [5.507, 8.925, 7.271], [6.265, 3.812, 5.994], [6.463, 3.552, 11.45], [4.549, 0.105, 12.525], [0.049, 7.833, 8.291], [9.653, 4.184, 13.091], [2.859, 7.511, 6.89], [9.23, 6.444, 11.908], [9.984, 9.557, 6.29], [7.253, 2.121, 11.422], [9.77, 0.587, 6.783], [8.815, 2.608, 22.206], [1.822, 7.859, 22.212], [7.066, 9.273, 22.691], [3.566, 0.213, 24.22], [0.076, 3.425, 20.51], [3.377, -0.28, 18.79], [1.898, 2.728, 19.95], [5.317, 1.36, 23.794], [2.01, 3.447, 18.078], [5.396, 9.44, 18.852], [3.571, 7.904, 24.171], [0.169, -0.036, 18.416], [0.063, 9.003, 20.608], [1.819, 5.137, 22.403], [7.068, 5.464, 24.215], [0.084, 6.506, 19.956], [7.067, 4.023, 22.689], [1.818, 2.61, 22.208], [8.639, 3.616, 18.4], [5.32, 2.606, 22.207], [3.567, 9.272, 22.694], [7.219, 9.066, 20.572], [8.817, 7.857, 22.209], [7.07, 5.092, 18.552], [0.069, 5.464, 24.217], [5.316, -0.114, 22.405], [7.068, 0.214, 24.215], [1.657, 8.835, 18.54], [5.352, 7.873, 16.409], [2.086, 6.75, 16.606], [8.816, 1.361, 23.79], [3.569, 2.655, 24.165], [3.482, 6.667, 19.676], [1.82, 6.608, 23.795], [1.818, -0.113, 22.404], [0.067, 0.215, 24.218], [3.569, 5.462, 24.216], [6.805, 1.446, 19.946], [5.57, 6.665, 18.065], [3.515, 3.751, 20.625], [0.068, 9.274, 22.693], [3.568, 4.023, 22.689], [8.964, 7.652, 20.138], [7.123, 6.558, 20.038], [5.267, 2.804, 20.055], [1.894, 2.325, 16.299], [5.307, 4.101, 18.543], [8.541, 6.414, 17.733], [8.673, 7.444, 14.95], [5.318, 6.609, 23.791], [1.818, 1.36, 23.793], [0.067, 7.905, 24.168], [5.274, 7.682, 19.954], [3.484, 9.1, 20.534], [3.998, 1.53, 19.234], [8.817, -0.116, 22.403], [1.722, 7.587, 20.167], [5.316, 7.858, 22.206], [7.265, -0.199, 18.92], [7.106, 3.939, 20.488], [5.318, 5.135, 22.4], [2.078, 0.385, 17.152], [7.065, 7.906, 24.165], [8.96, 9.01, 18.548], [7.068, 2.657, 24.167], [6.048, 3.889, 12.995], [0.065, 2.656, 24.164], [0.067, 4.024, 22.69], [8.818, 6.609, 23.794], [8.818, 5.136, 22.403], [1.55, 0.79, 19.644], [8.73, 2.596, 20.147], [5.151, 8.736, 14.556], [-0.021, 9.011, 16.566], [9.178, 0.803, 19.504], [8.567, 2.49, 14.836], [7.13, 8.794, 16.796], [3.567, 3.468, 15.974], [3.775, 8.889, 17.113], [8.463, 2.485, 16.755], [1.899, 8.552, 16.483], [8.845, 8.495, 13.017], [4.746, 6.692, 13.206], [4.836, 6.167, 15.514], [4.046, -0.241, 14.29], [3.058, 7.865, 12.656], [10.236, 1.603, 17.194], [0.487, 3.315, 15.281], [3.586, 5.152, 17.396], [7.04, 3.832, 16.515], [2.419, 1.357, 14.418], [2.466, 9.247, 14.875], [7.45, 1.053, 17.222], [8.804, 7.931, 16.692], [4.972, 1.011, 15.229], [5.536, 3.181, 14.948]]}, "run_times": ["melt and quench of 2 cells with the learned potential PET-MAD, 64 runs (168 atoms): 2,266 to 6,217 s each on 4 vCPUs (AMD EPYC, Intel Xeon).", "r²SCAN relaxation, 128 runs (168 atoms): 132 to 744 s each on 16 vCPUs (AMD EPYC, Intel Xeon).", "HSE06 single point, 4 runs (168 atoms): 416 to 631 s each on 16 vCPUs (AMD EPYC)."]}